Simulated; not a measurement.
{"formula": "Li3N", "space_group": "P6/mmm", "property": "Seebeck coefficient against doping and temperature", "of": {"carriers": "holes"}, "method": {"name": "Boltzmann equation at a constant relaxation time, on r²SCAN's bands with spin–orbit coupling", "program": "The DFT code and BoltzTraP2 26.3.1", "known_error": "In our only tests with gaps over 1 eV in r²SCAN, on three oxides and TiCoSb, whose gaps reach 2.2 eV, it fell short of all 14 measured coefficients, typically by a third."}, "notes": ["BoltzTraP2 interpolated the bands from 146 k-points that symmetry leaves distinct, and misses further points near the edges by about 1 meV.", "Each mass is that of one parabolic band with as many holes and the same conductivity or Seebeck coefficient.", "The values without an axis are for grains of all orientations side by side.", "While one sign of carrier conducts, the coefficient depends on how the relaxation time changes with energy, and not on its length. The second set of values has scattering in proportion to the density of states, which in doped crystals missed measurements by more, nearly always falling short, and sometimes had the wrong sign.", "Doping only moves the Fermi level in the static crystal's bands, which is crude at 10²¹ per cm³. Phonon drag and polarons are left out, and whether the crystal can be so doped or so heated isn't calculated.", "The remaining notes are on the crystal's structure and ground state.", "The gap in r²SCAN is typically 20 to 30% too narrow, by our tests."], "caution": "Some of these results are doubtful; see the notes after them.", "values": {"net_doping_per_cm3": [1e+18, 1e+19, 1e+20, 1e+21], "seebeck_coefficient_microvolt_per_K": {"300 K": [628, 431, 239, 88], "600 K": [727, 529, 333, 155], "900 K": [783, 587, 390, 203]}, "seebeck_coefficient_with_scattering_by_density_of_states_microvolt_per_K": {"300 K": [565, 368, 184, 52], "600 K": [665, 467, 273, 105], "900 K": [706, 524, 327, 146]}, "seebeck_coefficient_by_axis_microvolt_per_K": {"a": {"300 K": [630, 432, 240, 90], "600 K": [729, 531, 335, 157], "900 K": [786, 589, 392, 204]}, "c": {"300 K": [619, 422, 230, 75], "600 K": [706, 508, 312, 131], "900 K": [751, 561, 364, 178]}}, "conductivity_over_relaxation_time_1e18_per_ohm_m_s": {"300 K": [0.019, 0.19, 1.9, 18], "600 K": [0.018, 0.18, 1.8, 17], "900 K": [0.017, 0.17, 1.7, 17]}, "conductivity_over_relaxation_time_by_axis_1e18_per_ohm_m_s": {"a": {"300 K": [0.025, 0.25, 2.5, 25], "600 K": [0.025, 0.25, 2.5, 24], "900 K": [0.024, 0.24, 2.4, 23]}, "c": {"300 K": [0.0054, 0.054, 0.53, 4.5], "600 K": [0.0046, 0.046, 0.45, 4.0], "900 K": [0.004, 0.039, 0.39, 3.5]}}, "undoped_seebeck_coefficient_microvolt_per_K": {"900 K": -556}, "undoped_seebeck_coefficient_with_scattering_by_density_of_states_microvolt_per_K": {"900 K": -814}, "undoped_seebeck_coefficient_by_axis_microvolt_per_K": {"a": {"900 K": -401}, "c": {"900 K": -889}}, "undoped_conductivity_over_relaxation_time_1e18_per_ohm_m_s": {"900 K": 0.0013}, "undoped_conductivity_over_relaxation_time_by_axis_1e18_per_ohm_m_s": {"a": {"900 K": 0.0013}, "c": {"900 K": 0.0012}}, "undoped_carriers_of_each_sign_per_cm3": {"900 K": 1.5e+16}, "fermi_level_below_the_valence_band_top_eV": {"300 K": [-0.12, -0.06, 0.01, 0.12], "600 K": [-0.3, -0.18, -0.06, 0.1], "900 K": [-0.5, -0.33, -0.14, 0.06]}, "conductivity_mass_in_electron_masses": {"300 K": [1.5, 1.5, 1.5, 1.6], "600 K": [1.6, 1.6, 1.6, 1.6], "900 K": [1.6, 1.6, 1.6, 1.7]}, "seebeck_mass_in_electron_masses": {"300 K": [2.8, 2.9, 2.9, 3.1], "600 K": [3.1, 3.1, 3.1, 3.2], "900 K": [3.2, 3.2, 3.2, 3.3]}, "highest_power_factor_over_relaxation_time_1e10_W_per_m_K2_s": {"300 K": 14, "600 K": 42, "900 K": 69}, "doping_at_that_power_factor_per_cm3": {"300 K": 6e+20, "600 K": 1e+21, "900 K": 1e+21}, "seebeck_coefficient_at_that_power_factor_microvolt_per_K": {"300 K": 116, "600 K": 155, "900 K": 203}, "gap_of_these_bands_eV": 1.48}, "structure": {"cell": {"a": 3.61, "c": 3.856}, "sites": [["Li", "1a", 0, 0, 0], ["Li", "2d", "1/3", "2/3", 0.5], ["N", "1b", 0, 0, 0.5]], "relaxed_in": "r²SCAN", "starting_structure": "a measured one from the Crystallography Open Database"}, "ground_state": {"method": "r²SCAN", "program": "dft", "energy_above_hull_meV_per_atom": 0, "magnetic_order": "none"}, "notes_on_the_results": {"notes": ["The bands have a gap of 1.48 eV, against a gap of 1.48 eV without spin–orbit coupling.", "Within 0.3 eV of their top, the valence bands have maxima at A (one valley, shared by 2 bands). Valleys with a barrier of under 15 meV between them count as one.", "At 900 K and light doping, the undoped crystal's own electrons and holes shrink the second set's values, which then hang on the gap.", "The undoped values hang on the gap, and the coefficient above all on the assumption that electrons and holes have the same relaxation time. At 900 K they hold only for a perfect crystal, since a real one's defects can outnumber so few carriers. At 900 K the coefficient can be tens of μV/K off, since the sums count no state over 18 kT from the Fermi level. At 300 and 600 K the gap is too wide for the sums to give them.", "The highest power factor is sought among the dopings of 10¹⁷ to 10²¹ per cm³ that give the coefficient the carriers' own sign, and leave the Fermi level within 0.5 eV of the gap. At 600 and 900 K it is still rising at one of those limits."]}, "run_times": {"this_property": ["r²SCAN+SOC single point with band energies, 3 runs (4 atoms, 294 k-points): from 6 s to 7 s (both of those: bands at 84 k-points) on 4 vCPUs (AMD EPYC), summing to 19 s.", "BoltzTraP2, band interpolation and Boltzmann transport (4 atoms, 3 bands, 146 irreducible k-points): 8 s on 4 vCPUs (AMD EPYC).", "BoltzTraP2, band interpolation and search for valleys (4 atoms, 3 bands, 146 irreducible k-points): 5 s on 4 vCPUs (AMD EPYC).", "Together these used 2.1 vCPU-minutes."]}}